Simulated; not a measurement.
{"formula": "ErTm5N6", "space_group": "C2/m", "property": "refractive index and optical absorption", "method": {"name": "r²SCAN by independent particles, moved to HSE06's gap, without excitons, local fields, phonons or spin–orbit coupling", "program": "our DFT code", "known_error": "We have no test with 4f electrons held in the core, and in our tests on 54 other crystals with direct gaps over 1.2 eV, it missed the refractive index measured below the gap by 3% on average."}, "notes": ["The 4f electrons of Er and Tm are held in the core, so every transition from or to them is missing, and the real crystal can absorb light below these onsets.", "The onsets share the error of HSE06's gap. In our tests on six semiconductors with 4f electrons in the core, HSE06's gap was narrower than the measured one, mostly an edge of absorption, by 0.35 eV on average and by up to 0.6.", "Coordinates of k are in the reciprocal axes of the conventional cell.", "The remaining notes are on the crystal's structure and ground state.", "Er and Tm are calculated as trivalent, with their 4f electrons held in the core, so those moments and levels are left out. Their PAW files are pslibrary's, regenerated with an added f projector that was set by agreement with VASP.", "Tm's empty 4f level may really lie below the conduction band, and narrow the gap."], "structure": {"cell": {"a": 5.865, "b": 10.158, "c": 5.865, "beta": 109.47}, "sites": [["Er", "2a", 0, 0, 0], ["Tm", "2d", 0, 0.5, 0.5], ["Tm", "4g", 0, 0.3334, 0], ["Tm", "4h", 0, 0.1668, 0.5], ["N", "4i", 0.2508, 0, 0.7495], ["N", "8j", 0.2493, 0.3329, 0.7495]], "relaxed_in": "r²SCAN", "starting_structure": "a calculated one from the Alexandria database"}, "values": {"refractive_index_at_long_wavelengths": 2.92, "electronic_permittivity": 8.51, "refractive_index_at_589_nm": 3.06, "birefringence_at_long_wavelengths": 0.0, "birefringence_at_589_nm": 0.002, "abbe_number": null, "onset_of_direct_absorption_at_1_per_μm_eV": 1.55, "onset_above_band_gap_eV": 0.55, "onset_of_direct_absorption_at_10_per_μm_eV": 1.63, "direct_absorption_at_589_nm_per_μm": 19, "efficiency_of_an_ideal_solar_cell_0.5_μm_thick_by_direct_absorption_percent": 17.4}, "ground_state": {"method": "r²SCAN", "program": "our DFT code", "energy_above_hull_meV_per_atom": 3, "magnetic_order_without_4f_moments": "none"}, "notes_on_the_results": {"notes": ["Every transition is moved up by 0.56 eV, which makes the least direct gap 1.55 eV, as in HSE06. The band gap in HSE06 is 0.99 eV, and without phonons nothing is absorbed between the two.", "The transition across r²SCAN's least direct gap, at the zone-boundary point k = (0.5, 0.5, −0.5), is allowed: its Kane energy 2|p|²/m is 3.89 eV, as a mean over polarisations. That is summed over the 2 transitions within about 0.03 eV of the lowest.", "Up to 9 eV, the mean ε₂, smoothed by 0.1 eV, has a peak of 5.4 at 2.0 eV.", "Light of 589 nm lies above the direct gap, so the index there is the real part of a complex one, which we haven't tested and which can change fast with the wavelength. The mean index doesn't rise from 656 nm to 486, where it is 3.25 and 2.82, so it has no Abbe number.", "Sunlight (AM1.5G) offers 48.5 mA/cm² above the band gap of 0.99 eV, of which a film 500 nm thick on a mirror, with no reflection at its front, absorbs 27.4 by direct transitions. With only the radiative loss of a perfect absorber with that gap, a film's efficiency would be 17.4%. With so indirect a gap a real film also absorbs with a phonon's help, as silicon does, and could be far more efficient.", "The remaining notes are on the crystal's structure and ground state.", "At its size, the gap in r²SCAN is typically 20 to 40% too narrow, by our tests, and can be under half the real one."]}, "run_times": {"this_property": ["Our DFT code, HSE06 single point with band energies (12 atoms, 100 k-points, bands at 4 k-points): 3.1 min on 16 vCPUs (Intel Xeon).", "Our DFT code, r²SCAN single point with independent-particle optics (12 atoms, 6×6×6 k-mesh, 115 bands, k·p interpolation between the k-points): 2.2 min on 4 vCPUs (Intel Xeon).", "Our DFT code, r²SCAN single point with independent-particle optics (12 atoms, 6×6×6 k-mesh, 1 k-point for the optics, 46 empty bands): 41 s on 4 vCPUs (Intel Xeon).", "Together these used 61 vCPU-minutes."]}}